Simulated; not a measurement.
{"formula": "Mg2Sb", "space_group": "C2/m", "property": "orbital make-up of the electronic states", "method": {"name": "r²SCAN, with Löwdin's projections of the states", "program": "our DFT code", "known_error": "In our tests on 61 crystals, our DFT code and VASP agreed within 0.05 eV on a centre and 1 point on a share nine times in ten, but another choice of orbitals often changes a share by 10 to 60% of itself, and typically moves a centre by 0.1 eV, or by 0.3 for an early metal's d and 0.7 for a metal's p."}, "notes": ["Our DFT code projects the states on free atoms' orbitals, made orthogonal by Löwdin's method, and our own script averages over energy, so counts and shares are approximate.", "A shell's centre is the mean energy of the middle 80% of its filled states, over all its element's atoms, and its marks are the means around their 10% and 90% points. Its count includes its share of the bonds, so a formally empty shell has one too.", "Energies are from the Fermi level, and states are counted down to −17 eV. A shell may have gaps between its marks, so its centre is a mean and needn't be a level. Weight in a distant band can pull a mark far out, and the centre too.", "Densities of states are of both spins, and are converged to about 5%, except beside narrow peaks and in dips. Those at the Fermi level are averaged over about 0.1 eV, so beside a steep edge they take in its tail.", "These states are calculated without spin–orbit coupling, which would split Sb 5p."], "caution": "Some of these results are doubtful; see the notes after them.", "structure": {"cell": {"a": 6.273, "b": 6.281, "c": 7.313, "beta": 95.92}, "sites": [["Mg", "4g", 0, 0.2431, 0], ["Mg", "4i", 0.2739, 0, 0.333], ["Sb", "4i", 0.2424, 0, 0.7295]], "relaxed_in": "r²SCAN", "starting_structure": "a calculated one from the Alexandria database"}, "values": {"filled_shells": {"Sb 5s": {"electrons_per_atom": 1.8, "centre_eV": -10.29, "lower_mark_eV": -11.0, "upper_mark_eV": -6.6}, "Sb 5p": {"electrons_per_atom": 4.7, "centre_eV": -3.64, "lower_mark_eV": -5.7, "upper_mark_eV": -1.9}}, "states_at_the_fermi_level_per_eV_per_atom": 0.31, "mean_states_per_eV_per_atom_in_ranges_from_the_fermi_level": {"−1.5 to 0 eV": 0.2, "−0.3 to 0 eV": 0.29, "0 to 0.3 eV": 0.37, "0 to 1.5 eV": 0.44}, "shares_at_the_fermi_level_percent": {"Sb 5p": 22, "Sb 5s": 4, "the rest": 74}, "states_at_the_fermi_level_per_eV_per_atom_of_its_element": {"Sb 5s": 0.041, "Sb 5p": 0.2}}, "ground_state": {"method": "r²SCAN", "program": "our DFT code", "energy_above_hull_meV_per_atom": 140, "magnetic_order": "none"}, "notes_on_the_results": {"notes": ["Within 1.5 eV of the Fermi level the density of states, per eV and atom and averaged over about 0.1 eV, is highest (0.50) at the upper end of that range. Within 1.5 eV of the Fermi level it is lowest (0.085) at −1.40 eV.", "The rest of the states lies in shells that aren't named, such as most elements' outer s, or in no orbital, as between the atoms. At the Fermi level it is so large that the named shells are a poor description. Most metals' empty p shells aren't projected on, so their neighbours' counts and shares take in part of that weight.", "The remaining notes are on the crystal's structure and ground state.", "Another structure of this formula, one built by analogy in space group I4/mmm, lies 64 meV per atom below the crystal."]}, "run_times": {"this_property": ["Our DFT code, r²SCAN single point with density of states (6 atoms, 320 k-points, 2,025-point k-mesh for the density of states): 32 s on 16 vCPUs (Intel Xeon)."]}}